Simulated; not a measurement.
{"formula": "Ti2MnRh5", "space_group": "Pbam", "property": "relaxed structure and formation energy", "method": {"name": "r²SCAN", "program": "dft", "known_error": "On magnetic metals in our tests, it missed measured formation enthalpies by 0.08 eV per atom and volumes by 2% on average. Its competing phases and elements may have used any of our builds. Put on one zero, their energies agreed within 0.13 meV per atom in nine of ten, but about one magnetic run in fifty ended in another state."}, "notes": ["A learned potential took the relaxation's first steps, and DFT finished it. No distortion of lower symmetry was looked for, except any that an order of spins or orbitals brings, so the crystal may be unstable against one.", "The hull is built from a list of measured and predicted phases of these elements, in the same method. Most of those were relaxed by a learned potential and then loosely by DFT, which in a few left the potential's cell as it was.", "In our tests the cohesive energies of 22 transition metals missed by 0.4 eV per atom on average, and a compound carries its elements' errors in proportion.", "The states at the Fermi level are averaged over about 0.1 eV.", "A label such as Rh1 counts that element's sites, in the structure's order.", "The formation energy is relative to ω-Ti (lower in r²SCAN than its usual form), antiferromagnetic δ-Mn (lower in r²SCAN than its usual form) and fcc Rh.", "Our list of phases has no other structure of this formula, so none was compared.", "r²SCAN can give a metal moments that are too large, or that the real one lacks, and can choose the wrong order."], "structure": {"cell": {"a": 5.358, "b": 10.629, "c": 3.946}, "sites": [["Ti", "4g", 0.1944, 0.3622, 0], ["Mn", "2b", 0, 0, 0.5], ["Rh", "2d", 0, 0.5, 0.5], ["Rh", "4g", 0.2086, 0.1153, 0], ["Rh", "4h", 0.0538, 0.754, 0.5]], "relaxed_in": "r²SCAN", "before_relaxation": {"source": "a calculated one from the Alexandria database", "space_group": "Pbam", "cell": {"a": 5.402, "b": 10.685, "c": 3.964}, "sites": [["Ti", "4g", 0.194, 0.3623, 0], ["Mn", "2b", 0, 0, 0.5], ["Rh", "2d", 0, 0.5, 0.5], ["Rh", "4g", 0.2062, 0.1138, 0], ["Rh", "4h", 0.0548, 0.7554, 0.5]]}}, "values": {"formation_energy_eV_per_atom": -0.696, "energy_above_hull_meV_per_atom": 21, "cohesive_energy_eV_per_atom": 5.67, "band_gap_eV": 0.0, "states_at_fermi_level_per_eV_per_atom": 0.59, "unenhanced_sommerfeld_coefficient_mJ_per_K2_per_mol_of_atoms": 1.39, "density_g_per_cm3": 9.83, "volume_Å3_per_atom": 14.05, "magnetic_order": "antiferromagnetic", "kind_of_order_is_decided_in_this_method": true, "net_moment_μB_per_formula_unit": 0.0, "dimensions_of_bonding": 3, "is_polar": false, "nearest_neighbours_Å": {"Mn–Rh": 2.58, "Ti–Rh": 2.61}, "neighbours": {"Ti": "10 Rh at 2.61 to 2.77 Å and 2 Mn at 2.95 Å [cuboctahedron]", "Mn": "8 Rh (4 at 2.58, 2 at 2.63 and 2 at 2.68 Å) and 4 Ti at 2.95 Å [cuboctahedron]", "Rh1": "4 Ti at 2.67 Å, 2 Mn at 2.68 Å and 6 Rh (2 at 2.72 and 4 at 2.80 Å) [cuboctahedron]", "Rh2": "2 Mn at 2.58 Å, 4 Ti at 2.61 to 2.77 Å and 6 Rh (2 at 2.77, 2 at 2.79 and 2 at 2.80 Å) [cuboctahedron]", "Rh3": "1 Mn at 2.63 Å, 4 Ti (2 at 2.65 and 2 at 2.68 Å) and 7 Rh at 2.68 to 2.79 Å [cuboctahedron]"}, "shortest_distances_of_other_pairs_Å": {"Ti–Ti": 3.59, "Mn–Mn": 3.95}, "lowest_mixture_of_other_formulas": [{"formula": "TiRh2", "space_group": "Pnma", "share_of_atoms": 0.375, "formation_energy_eV_per_atom": -0.785, "structure_is_from": "OQMD"}, {"formula": "TiMn2Rh3", "space_group": "Cmmm", "share_of_atoms": 0.375, "formation_energy_eV_per_atom": -0.679, "structure_is_by_analogy": true}, {"formula": "TiRh3", "space_group": "Pm-3m", "share_of_atoms": 0.25, "formation_energy_eV_per_atom": -0.671, "structure_is_from": "the Materials Project"}], "energy_above_that_mixture_meV_per_atom": 21}, "run_times": {"relaxation_and_ground_state": ["The learned potential PET-OMat, first guess at the structure, which DFT may not use (16 atoms): 9 s on 4 vCPUs (AMD EPYC).", "r²SCAN single point (16 atoms, 48 k-points, spin-polarised): 15 s on 4 vCPUs (AMD EPYC).", "r²SCAN single point, 11 runs (spin-polarised): from 8 s (16 atoms, 192 k-points, light settings) to 75 s (32 atoms, 210 k-points) on 16 vCPUs, summing to 6.2 min.", "r²SCAN relaxation, 2 runs (spin-polarised): 16 s (16 atoms, 180 k-points, 5 steps) and 42 s (32 atoms, 96 k-points, 4 steps) on 16 vCPUs (AMD EPYC).", "r²SCAN single point with band energies (32 atoms, 210 k-points, bands at 126 k-points, spin-polarised): 3.6 min on 16 vCPUs (Intel Xeon).", "Together these used 2.9 vCPU-hours."]}}